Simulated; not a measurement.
{"series": "Core levels after adsorption of H2S on bare oxides", "what_changes": "the oxide", "about": "These values are gathered from the members' own records, and the series may have further members that aren't given here. A pair of members is compared in the methods that have both. The methods disagree on it if two put it in opposite orders, each by more than any stated margin, and it's otherwise too close to tell if one is within that margin. Signs are counted likewise. A percentage is null where the mean size is within the margin. Agreement between methods doesn't show that they're right.", "quantities": [{"quantity": "S 2p3/2 binding energy from the clean face's vacuum level, in eV", "methods_and_checks": ["Plane-wave PAW DFT in VASP 6.6.1, as the difference of total energies with and without a core hole, corrected on a surface for the hole's periodic images. Each functional takes the same structure, which r²SCAN+rVV10 in our DFT code relaxed, mostly from a learned potential's proposal. Each element's binding energies are tied to one measured line, so the functionals' agreement on their size shows little, and it's their changes between members that test them. The runs have a frozen core, and on our test molecules r²SCAN's 2p shifts of Al, Si, P and S were on average 6 to 7% larger than all-electron PySCF's, by up to 0.6 eV, and some metals' were off by as large a share or more. A small shift whose initial- and final-state parts nearly cancel can be off by a larger one. A member with unlike atoms of an element gives the sort that its note names. Unless the quantity names an element, that atom can be of another element from one member to the next, as the one that binds comes first. Outside metals each face has its own zero, its vacuum level, so a change of binding energy between faces includes that of their potentials, and spectra wouldn't show it as it stands. Members can differ in their site and coverage, and their own records have the known errors."], "members": [{"member": "bare α-Al₂O₃(0001)", "note": "2p3/2 of S in H2S, bonded to 2 H, and to Al of the surface; its sort is unchecked against measurements", "r²SCAN": 170.0, "HSE06": 170.06, "PBEsol": 169.91}, {"member": "bare anatase TiO₂(101)", "note": "2p3/2 of S in H2S, bonded to 2 H, and to Ti of the surface; its sort is unchecked against measurements", "r²SCAN": 169.28, "HSE06": 169.37, "PBEsol": 169.18}, {"member": "bare monoclinic ZrO₂(-111)", "note": "2p3/2 of S in H2S, bonded to 2 H, and to Zr of the surface; its sort is unchecked against measurements", "r²SCAN": 168.76, "HSE06": 168.83, "PBEsol": 168.72}, {"member": "bare monoclinic HfO₂(-111)", "note": "2p3/2 of S in H2S, bonded to 2 H, and to Hf of the surface; its sort is unchecked against measurements", "r²SCAN": 168.83, "HSE06": 168.9, "PBEsol": 168.78}], "agreement": {"margin": 0.1, "all methods": {"on_each_member's_sign": {"agree": 4, "disagree": 0}, "on_each_pair's_order": {"agree": 5, "disagree": 0, "too_close_to_tell": 1}}, "HSE06 against r²SCAN": {"on_each_member's_sign": {"agree": 4, "disagree": 0}, "on_each_pair's_order": {"agree": 5, "disagree": 0, "too_close_to_tell": 1}, "mean_difference": 0.0725, "mean_absolute_difference_as_percent_of_the_mean_size": 0.0, "mean_absolute_difference_in_changes_between_members_as_percent_of_their_mean_size": 2.2}, "PBEsol against r²SCAN": {"on_each_member's_sign": {"agree": 4, "disagree": 0}, "on_each_pair's_order": {"agree": 5, "disagree": 0, "too_close_to_tell": 1}, "mean_difference": -0.07, "mean_absolute_difference_as_percent_of_the_mean_size": 0.0, "mean_absolute_difference_in_changes_between_members_as_percent_of_their_mean_size": 5.3}}}, {"quantity": "shift from free H2S's S bonded to 2 H, in eV", "methods_and_checks": ["Plane-wave PAW DFT in VASP 6.6.1, as the difference of total energies with and without a core hole, corrected on a surface for the hole's periodic images. Each functional takes the same structure, which r²SCAN+rVV10 in our DFT code relaxed, mostly from a learned potential's proposal. Each element's binding energies are tied to one measured line, so the functionals' agreement on their size shows little, and it's their changes between members that test them. The runs have a frozen core, and on our test molecules r²SCAN's 2p shifts of Al, Si, P and S were on average 6 to 7% larger than all-electron PySCF's, by up to 0.6 eV, and some metals' were off by as large a share or more. A small shift whose initial- and final-state parts nearly cancel can be off by a larger one. A member with unlike atoms of an element gives the sort that its note names. Unless the quantity names an element, that atom can be of another element from one member to the next, as the one that binds comes first. Outside metals each face has its own zero, its vacuum level, so a change of binding energy between faces includes that of their potentials, and spectra wouldn't show it as it stands. Members can differ in their site and coverage, and their own records have the known errors."], "members": [{"member": "bare α-Al₂O₃(0001)", "note": "2p3/2 of S in H2S, bonded to 2 H, and to Al of the surface; counted from free H2S's S bonded to 2 H; its sort is unchecked against measurements", "r²SCAN": -0.2, "HSE06": -0.14, "PBEsol": -0.29}, {"member": "bare anatase TiO₂(101)", "note": "2p3/2 of S in H2S, bonded to 2 H, and to Ti of the surface; counted from free H2S's S bonded to 2 H; its sort is unchecked against measurements", "r²SCAN": -0.92, "HSE06": -0.83, "PBEsol": -1.02}, {"member": "bare monoclinic ZrO₂(-111)", "note": "2p3/2 of S in H2S, bonded to 2 H, and to Zr of the surface; counted from free H2S's S bonded to 2 H; its sort is unchecked against measurements", "r²SCAN": -1.44, "HSE06": -1.37, "PBEsol": -1.48}, {"member": "bare monoclinic HfO₂(-111)", "note": "2p3/2 of S in H2S, bonded to 2 H, and to Hf of the surface; counted from free H2S's S bonded to 2 H; its sort is unchecked against measurements", "r²SCAN": -1.37, "HSE06": -1.3, "PBEsol": -1.42}], "agreement": {"margin": 0.1, "all methods": {"on_each_member's_sign": {"agree": 4, "disagree": 0}, "on_each_pair's_order": {"agree": 5, "disagree": 0, "too_close_to_tell": 1}}, "HSE06 against r²SCAN": {"on_each_member's_sign": {"agree": 4, "disagree": 0}, "on_each_pair's_order": {"agree": 5, "disagree": 0, "too_close_to_tell": 1}, "mean_difference": 0.0725, "mean_absolute_difference_as_percent_of_the_mean_size": 7.4, "mean_absolute_difference_in_changes_between_members_as_percent_of_their_mean_size": 2.2}, "PBEsol against r²SCAN": {"on_each_member's_sign": {"agree": 4, "disagree": 0}, "on_each_pair's_order": {"agree": 5, "disagree": 0, "too_close_to_tell": 1}, "mean_difference": -0.07, "mean_absolute_difference_as_percent_of_the_mean_size": 7.1, "mean_absolute_difference_in_changes_between_members_as_percent_of_their_mean_size": 5.3}}}, {"quantity": "shift from the substrate's own line, of a surface atom that the species has changed, in eV", "methods_and_checks": ["Plane-wave PAW DFT in VASP 6.6.1, as the difference of total energies with and without a core hole, corrected on a surface for the hole's periodic images. Each functional takes the same structure, which r²SCAN+rVV10 in our DFT code relaxed, mostly from a learned potential's proposal. Each element's binding energies are tied to one measured line, so the functionals' agreement on their size shows little, and it's their changes between members that test them. The runs have a frozen core, and on our test molecules r²SCAN's 2p shifts of Al, Si, P and S were on average 6 to 7% larger than all-electron PySCF's, by up to 0.6 eV, and some metals' were off by as large a share or more. A small shift whose initial- and final-state parts nearly cancel can be off by a larger one. A member with unlike atoms of an element gives the sort that its note names. Unless the quantity names an element, that atom can be of another element from one member to the next, as the one that binds comes first. Outside metals each face has its own zero, its vacuum level, so a change of binding energy between faces includes that of their potentials, and spectra wouldn't show it as it stands. Members can differ in their site and coverage, and their own records have the known errors."], "members": [{"member": "bare α-Al₂O₃(0001)", "note": "2p3/2 of surface Al bonded to 3 O, and to S of the species; its sort is unchecked against measurements", "r²SCAN": -0.1, "HSE06": -0.03, "PBEsol": 0.0}, {"member": "bare anatase TiO₂(101)", "note": "2p3/2 of surface Ti bonded to 5 O, and to S of the species; its sort is unchecked against measurements", "r²SCAN": -0.07, "HSE06": -0.13, "PBEsol": -0.06}, {"member": "bare monoclinic ZrO₂(-111)", "note": "3d5/2 of surface Zr bonded to 6 O, and to S of the species; its sort is unchecked against measurements", "r²SCAN": 0.15, "HSE06": 0.17, "PBEsol": 0.13}, {"member": "bare monoclinic HfO₂(-111)", "note": "4f7/2 of surface Hf bonded to 6 O, and to S of the species; its sort is unchecked against measurements", "r²SCAN": 0.23, "HSE06": 0.25, "PBEsol": 0.21}], "agreement": {"margin": 0.1, "all methods": {"on_each_member's_sign": {"agree": 2, "disagree": 0, "too_close_to_tell": 2}, "on_each_pair's_order": {"agree": 4, "disagree": 0, "too_close_to_tell": 2}}, "HSE06 against r²SCAN": {"on_each_member's_sign": {"agree": 2, "disagree": 0, "too_close_to_tell": 2}, "on_each_pair's_order": {"agree": 4, "disagree": 0, "too_close_to_tell": 2}, "mean_difference": 0.0125, "mean_absolute_difference_as_percent_of_the_mean_size": 30.9, "mean_absolute_difference_in_changes_between_members_as_percent_of_their_mean_size": 32.2}, "PBEsol against r²SCAN": {"on_each_member's_sign": {"agree": 2, "disagree": 0, "too_close_to_tell": 2}, "on_each_pair's_order": {"agree": 4, "disagree": 0, "too_close_to_tell": 2}, "mean_difference": 0.0175, "mean_absolute_difference_as_percent_of_the_mean_size": 27.3, "mean_absolute_difference_in_changes_between_members_as_percent_of_their_mean_size": 32.2}}}]}